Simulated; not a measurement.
{"material": "Fm-3m LaS(100) on P4₂/mnm IrO₂(110)", "family": "joints between two conductors", "design": {"substrate": "IrO2", "film": "LaS", "fit": 1}, "method": "One abrupt interface between two stoichiometric slabs in vacuum, at 0 K, with the film strained to the substrate. Indices are on the axes of each space group's standard setting. Each crystal was relaxed beforehand in r²SCAN+rVV10 in VASP. The learned potential PET-MAD ranked its faces and endings, and with D3 chose the arrangement, and but for magnetic metals and some other magnets set the film's thinning and inner displacements and each slab's far face, which DFT holds as they are. r²SCAN+rVV10 in our DFT code (PAW, 480 eV, dipole correction) relaxed up to 6 Å on each side of the interface, and the same atoms of each slab alone, for up to three pairs of endings. The values are those of the pair with the highest work of separation less the cost of its two cuts, which is the potential's less what the bare slabs gain in DFT.", "check_against_measurements": {"summary": "The works were compared with published values for 30 pairs. The 6 pairs of solid elements, whose values rest on estimated surface energies, were 0.27 J/m² off (root mean square), but the 24 of a metal on a carbide, nitride or boride, mostly measured as liquid drops and then raised by 28% (the median by which the solid metals' calculated surface energies exceed their liquids' measured surface tensions), were 1.3 J/m² too high on average, and their differences hardly beat predicting none (1.15 against 1.26 J/m²). The work functions of 41 faces, nearly all of elements, were 0.31 eV off, and 0.11 eV too low on average. Works between other compounds, and the distance, are unchecked. About a fifth of the library was added after this comparison: most of its magnets, ordered alloys and semimetals, every crystal of over 24 atoms, and those with Pr, Nd or a noble gas.", "properties": {"work of separation": {"bar": "missed, with an error in a change of 1.18 J/m², against a bar of 0.45 and 1.44 for predicting no change", "least_change_taken_as_resolved": "1.45 J/m²"}, "contact potential": {"bar": "missed, with an error in a change of 0.41 eV, against a bar of 0.30 and 0.82 for predicting no change", "least_change_taken_as_resolved": "0.45 eV"}}}, "warnings": ["Nothing tests how far the two crystals would react in time, or whether this interface could be grown. Other faces, endings or oxygen contents can give very different values."], "caution": "Some of these results are doubtful; see the notes after them.", "substrate": {"formula": "IrO2", "space_group": "P4_2/mnm", "lattice_lengths_A": [4.47, 4.47, 3.159], "face": "(110)", "cells_in_the_ending": 1, "outer_planes_before_relaxing": "O, Ir₂O₂ at 1.2 Å, O at 2.4 Å", "on_the_relaxed_bare_face": "each element's outermost atom lies at a depth of 0.0 Å for O and 1.2 Å for Ir", "bare_work_function_eV": 6.03}, "film": {"formula": "LaS", "space_group": "Fm-3m", "lattice_lengths_A": [5.866, 5.866, 5.866], "face": "(100)", "cells_in_the_ending": 1, "outer_planes_before_relaxing": "LaS, LaS at 2.9 Å", "on_the_relaxed_bare_face": "each element's outermost atom lies at a depth of 0.0 Å for S and 0.3 Å for La", "note": "The lattice lengths are the unstrained crystal's, and the bare levels the strained film's.", "bare_work_function_eV": 2.1}, "fit": "5 cells of LaS(100) on 4 of IrO₂(110), with [031] along [1-12], in 79.9 Å² and 136 atoms; the film is strained by −3.6% and −3.7% in the plane and +1.1% along its normal", "values": {"work_of_separation_J_per_m2": 3.35, "shortest_distance_across_A": 2.27, "contact_potential_eV": -3.93}, "standard_errors": {}, "definitions": {"work_of_separation_J_per_m2": "The energy to part the interface into two relaxed slabs, with the film still strained.", "shortest_distance_across_A": "The shortest distance between an atom of the substrate and one of the film.", "contact_potential_eV": "The film's work function less the substrate's, on the bare faces that join."}, "search": ["the learned potential PET-MAD, with D3's dispersion, relaxed 32 placings, and has a work of separation of 3.34 J/m² for this one", "IrO₂ ends, before relaxing and in one cell of its face, in O, Ir₂O₂ at 1.2 Å, O at 2.4 Å", "LaS ends, before relaxing and in one cell of its face, in LaS, LaS at 2.9 Å"], "other_endings": [], "bonding": "shortest distance across 2.27 Å (La–O, the film's atom first); contacts within 1.17 times their covalent radii and 0.7 Å of both atoms' shortest: La–O 16.3 per nm² at 2.27–3.13 Å, La–Ir 6.3 per nm² at 2.79–2.96 Å", "structure": {"cell_A": [[6.318, 6.322, 0.0], [-6.318, 6.322, 0.0], [0.0, 0.0, 38.4]], "symbols": "O Ir Ir O O O O Ir Ir O O O O Ir Ir O O O O Ir Ir O O O O Ir Ir O O O O Ir Ir O O O O Ir Ir O O O O Ir Ir O O O O Ir Ir O O O O Ir Ir O O O O Ir Ir O O O O Ir Ir O O O O Ir Ir O O O O Ir Ir O O O O Ir Ir O O O O Ir Ir O O O La S La S La S La S La S La S La S La S La S La S La S La S La S La S La S La S La S La S La S La S", "substrate_atoms": 96, "positions_from_the_learned_potential_A": [[-3.16, 6.34, 7.43], [3.16, 3.18, 8.67], [-1.58, 6.34, 8.58], [-1.58, 8.3, 8.55], [-1.58, 10.7, 8.54], [-3.16, 6.33, 9.83], [-3.16, 9.46, 10.58], [-3.16, 6.32, 11.78], [-1.58, 9.48, 11.78], [4.74, 5.11, 11.77], [-1.58, 7.53, 11.78], [-3.16, 9.48, 13.0], [-3.16, 6.32, 13.74], [3.15, 3.16, 14.97], [-1.58, 6.32, 14.99], [-1.58, 8.27, 14.98], [-1.59, 10.69, 14.97], [-3.16, 6.32, 16.18], [-3.18, 9.44, 16.95], [-3.18, 6.33, 18.31], [-1.58, 9.51, 18.15], [4.71, 5.12, 18.24], [-1.59, 7.54, 18.36], [-3.12, 9.43, 19.49], [-0.0, 0.02, 7.43], [-0.0, 3.18, 8.67], [-4.74, 6.34, 8.58], [1.58, 1.98, 8.55], [1.58, 4.38, 8.54], [-0.0, 0.01, 9.83], [-0.0, 3.14, 10.58], [0.0, 12.64, 11.78], [1.58, 3.16, 11.78], [1.58, 5.11, 11.77], [-4.74, 7.53, 11.78], [-0.0, 3.16, 13.0], [0.0, 0.0, 13.74], [0.0, 3.16, 14.97], [-4.73, 6.32, 14.96], [1.58, 1.95, 14.96], [1.58, 4.37, 14.97], [-6.31, 6.33, 16.12], [-0.0, 3.15, 16.95], [6.3, 6.32, 18.2], [1.57, 3.15, 18.2], [1.55, 5.1, 18.36], [-4.76, 7.52, 18.41], [-0.05, 3.23, 19.49], [-0.0, 6.34, 7.43], [-0.0, 9.5, 8.67], [1.58, 6.34, 8.58], [1.58, 8.3, 8.55], [1.58, 10.7, 8.54], [-0.0, 6.33, 9.83], [-0.0, 9.46, 10.58], [0.0, 6.32, 11.78], [1.58, 9.48, 11.78], [-4.74, 5.11, 11.77], [1.58, 7.53, 11.78], [-0.0, 9.48, 13.0], [-0.0, 6.32, 13.74], [-0.0, 9.48, 14.97], [1.57, 6.32, 14.96], [1.57, 8.27, 14.96], [1.58, 10.69, 14.96], [0.0, 6.33, 16.18], [0.0, 9.51, 16.94], [-0.02, 6.29, 18.37], [1.57, 9.47, 18.19], [-4.74, 5.11, 18.39], [1.55, 7.52, 18.52], [-0.01, 9.69, 19.47], [3.16, 6.34, 7.43], [-3.16, 3.18, 8.67], [4.74, 6.34, 8.58], [-1.58, 1.98, 8.55], [-1.58, 4.38, 8.54], [3.16, 6.33, 9.83], [3.16, 9.46, 10.58], [3.16, 6.32, 11.78], [-1.58, 3.16, 11.78], [-1.58, 5.11, 11.77], [4.74, 7.53, 11.78], [3.16, 9.48, 13.0], [3.16, 6.32, 13.74], [3.16, 9.47, 14.97], [4.74, 6.32, 14.95], [-1.58, 1.95, 14.97], [-1.58, 4.36, 14.98], [3.15, 6.33, 16.12], [3.13, 9.4, 16.94], [3.12, 6.29, 18.21], [-1.6, 3.11, 18.15], [-1.61, 5.09, 18.28], [4.71, 7.5, 18.36], [3.16, 9.34, 19.49], [-3.43, 6.94, 30.69], [1.62, 3.15, 30.97], [1.62, 3.15, 27.85], [-3.43, 6.94, 27.85], [-3.44, 6.94, 24.83], [1.62, 3.15, 24.84], [1.61, 3.16, 21.1], [-3.5, 6.88, 21.99], [0.36, 5.68, 30.69], [-0.9, 8.21, 30.97], [-0.91, 8.21, 27.85], [0.36, 5.68, 27.85], [0.36, 5.69, 24.83], [-0.92, 8.21, 24.89], [-1.11, 8.12, 20.7], [0.47, 5.77, 22.0], [1.62, 9.47, 30.69], [0.36, 12.0, 30.97], [0.36, 12.0, 27.85], [1.62, 9.47, 27.85], [1.62, 9.47, 24.81], [0.36, 12.0, 24.92], [0.44, 11.81, 20.78], [1.55, 9.45, 22.08], [-0.9, 1.89, 30.69], [-2.17, 4.41, 30.97], [-2.17, 4.41, 27.85], [-0.91, 1.88, 27.85], [-0.91, 1.88, 24.77], [-2.16, 4.42, 24.88], [-1.89, 4.56, 20.64], [-0.92, 1.75, 21.99], [4.15, 4.41, 30.69], [2.89, 6.94, 30.97], [2.89, 6.94, 27.85], [4.15, 4.41, 27.85], [4.16, 4.42, 24.75], [2.89, 6.94, 24.91], [2.85, 7.18, 20.8], [4.19, 4.57, 21.97]], "relaxed_positions_A": [[-3.16, 6.34, 7.43], [3.16, 3.18, 8.67], [-1.58, 6.34, 8.58], [-1.58, 8.3, 8.55], [-1.58, 10.7, 8.54], [-3.16, 6.33, 9.83], [-3.16, 9.46, 10.58], [-3.16, 6.32, 11.78], [-1.58, 9.48, 11.78], [4.74, 5.11, 11.77], [-1.58, 7.53, 11.78], [-3.16, 9.48, 13.0], [-3.16, 6.32, 13.74], [3.15, 3.16, 14.96], [-1.57, 6.32, 14.96], [-1.58, 8.27, 14.96], [-1.59, 10.7, 14.96], [-3.13, 6.29, 16.18], [-3.21, 9.47, 16.92], [-3.25, 6.36, 18.21], [-1.63, 9.56, 18.1], [4.65, 5.15, 18.24], [-1.62, 7.58, 18.26], [-3.17, 9.44, 19.44], [-0.0, 0.02, 7.43], [-0.0, 3.18, 8.67], [-4.74, 6.34, 8.58], [1.58, 1.98, 8.55], [1.58, 4.38, 8.54], [-0.0, 0.01, 9.83], [-0.0, 3.14, 10.58], [0.0, 12.64, 11.78], [1.58, 3.16, 11.78], [1.58, 5.11, 11.77], [-4.74, 7.53, 11.78], [0.0, 3.16, 13.0], [0.0, 0.0, 13.74], [-0.0, 3.16, 14.96], [-4.73, 6.31, 14.95], [1.58, 1.95, 14.97], [1.58, 4.38, 14.97], [-6.29, 6.3, 16.12], [-0.03, 3.17, 16.92], [6.22, 6.35, 18.18], [1.53, 3.18, 18.16], [1.51, 5.13, 18.38], [-4.8, 7.54, 18.35], [-0.06, 3.24, 19.45], [-0.0, 6.34, 7.43], [-0.0, 9.5, 8.67], [1.58, 6.34, 8.58], [1.58, 8.3, 8.55], [1.58, 10.7, 8.54], [-0.0, 6.33, 9.83], [-0.0, 9.46, 10.58], [0.0, 6.32, 11.78], [1.58, 9.48, 11.78], [-4.74, 5.11, 11.77], [1.58, 7.53, 11.78], [0.0, 9.48, 13.0], [0.0, 6.32, 13.74], [-0.0, 9.49, 14.96], [1.57, 6.33, 14.96], [1.57, 8.27, 14.96], [1.58, 10.69, 14.96], [-0.02, 6.34, 16.16], [-0.03, 9.55, 16.92], [-0.05, 6.32, 18.33], [1.53, 9.49, 18.17], [-4.8, 5.13, 18.34], [1.51, 7.53, 18.4], [-0.06, 9.69, 19.43], [3.16, 6.34, 7.43], [-3.16, 3.18, 8.67], [4.74, 6.34, 8.58], [-1.58, 1.98, 8.55], [-1.58, 4.38, 8.54], [3.16, 6.33, 9.83], [3.16, 9.46, 10.58], [3.16, 6.32, 11.78], [-1.58, 3.16, 11.78], [-1.58, 5.11, 11.77], [4.74, 7.53, 11.78], [3.16, 9.48, 13.0], [3.16, 6.32, 13.74], [3.15, 9.48, 14.96], [4.74, 6.33, 14.94], [-1.57, 1.95, 14.96], [-1.58, 4.37, 14.96], [3.15, 6.38, 16.11], [3.11, 9.41, 16.93], [3.08, 6.3, 18.18], [-1.62, 3.1, 18.11], [-1.66, 5.1, 18.22], [4.68, 7.51, 18.27], [3.14, 9.36, 19.44], [-3.45, 6.96, 30.64], [1.61, 3.17, 30.91], [1.6, 3.17, 27.8], [-3.45, 6.96, 27.8], [-3.45, 6.94, 24.76], [1.61, 3.16, 24.74], [1.59, 3.18, 21.1], [-3.54, 6.86, 21.91], [0.34, 5.7, 30.64], [-0.92, 8.23, 30.91], [-0.92, 8.22, 27.8], [0.34, 5.7, 27.8], [0.34, 5.71, 24.77], [-0.94, 8.22, 24.84], [-1.15, 8.1, 20.64], [0.46, 5.8, 21.96], [1.6, 9.49, 30.64], [0.34, 12.02, 30.91], [0.34, 12.02, 27.8], [1.6, 9.49, 27.8], [1.6, 9.49, 24.79], [0.34, 12.02, 24.86], [0.39, 11.75, 20.78], [1.52, 9.45, 22.04], [-0.92, 1.9, 30.64], [-2.18, 4.43, 30.91], [-2.19, 4.43, 27.8], [-0.92, 1.9, 27.8], [-0.93, 1.9, 24.73], [-2.18, 4.43, 24.84], [-1.89, 4.6, 20.57], [-0.94, 1.8, 21.94], [4.13, 4.43, 30.64], [2.87, 6.96, 30.91], [2.87, 6.96, 27.8], [4.13, 4.43, 27.8], [4.14, 4.44, 24.71], [2.87, 6.96, 24.87], [2.85, 7.26, 20.79], [4.14, 4.57, 21.92]], "largest_force_eV_per_A": 0.133}, "notes_on_the_results": {"warnings": ["The joined cell has rearranged, moving an atom of La in LaS by 1.4 Å, and another search could end elsewhere."]}, "run_times": ["structure search with the learned potential PET-MAD and D3 (136 atoms): 239 s on 16 vCPUs (Intel Xeon).", "r²SCAN+rVV10 relaxation of a slab in our DFT code, 3 runs (40 to 136 atoms): 56 to 507 s each on 16 vCPUs (AMD EPYC, Intel Xeon).", "r²SCAN+rVV10 single point of a slab in our DFT code, 3 runs (40 to 136 atoms): 42 to 197 s each on 16 vCPUs (AMD EPYC)."]}